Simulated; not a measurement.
{"formula": "Mn2Ni3Zn", "space_group": "P4/mmm", "property": "magnetic ground state among collinear orders", "method": {"name": "r²SCAN", "program": "dft", "known_error": "On metals of V to Ni other than oxides and halides in our tests, it told rightly whether a magnet has a net moment or is an antiferromagnet in 82 of 96, made strong magnets' net moments 14% too large on average, and gave moments to 13 of 22 that have no magnetic order. Its competing phases and elements may have used any of our builds. Put on one zero, their energies agreed within 0.13 meV per atom in nine of ten, but about one magnetic run in fifty ended in another state."}, "notes": ["The moments are spins alone, and a site's is that within a sphere whose radius is about 0.4 of its atom's shortest bond.", "A label such as Ni1 counts that element's sites, in the structure's order.", "Moments that are too large can reverse the polarisation's sign, as they do in iron.", "In our tests r²SCAN made most magnetic metals' net moments too large, a few by over half. A weak moment can be several times too large, and even a large one may not be real.", "r²SCAN's large moments on Mn made several metals' volumes over 5% too large in our tests."], "caution": "Some of these results are doubtful; see the notes after them.", "structure": {"cell": {"a": 2.915, "c": 8.559}, "sites": [["Mn", "2g", 0, 0, 0.1708], ["Ni", "1c", 0.5, 0.5, 0], ["Ni", "2h", 0.5, 0.5, 0.3364], ["Zn", "1b", 0, 0, 0.5]], "relaxed_in": "r²SCAN", "starting_structure": "a calculated one from the Alexandria database"}, "values": {"magnetic_order": "ferromagnetic", "kind_of_order_is_decided_in_this_method": true, "net_moment_μB_per_formula_unit": 9.88, "magnetisation_T": 1.58, "site_moments_μB": {"Mn": 3.72, "Ni1": 1.02, "Ni2": 0.73}, "spin_polarisation_at_fermi_level_percent": -10, "list_of_orders": [{"order": "parallel spins", "energy_meV_per_magnetic_atom": 0}, {"order": "spins opposed in none of the Mn–Mn pairs at 2.92 Å, none at 4.13 Å and all at 5.64 Å", "energy_meV_per_magnetic_atom": 12.0}, {"order": "spins opposed in 1/5 of the Mn–Mn pairs at 2.92 Å, 3/8 at 4.13 Å and none at 5.64 Å", "energy_meV_per_magnetic_atom": 60}, {"order": "spins opposed in 1/5 of the Mn–Mn pairs at 2.92 Å, half at 4.13 Å and none at 5.64 Å", "energy_meV_per_magnetic_atom": 70}, {"order": "spins opposed in all of the Mn–Mn pairs at 2.92 Å, none at 4.13 Å and none at 5.64 Å", "energy_meV_per_magnetic_atom": 107}]}, "ground_state": {"method": "r²SCAN", "program": "dft", "energy_above_hull_meV_per_atom": 10}, "notes_on_the_results": {"notes": ["By their coarse meshes of k-points, the list's energies can be several meV off.", "The polarisation is averaged over about 0.1 eV, and is negative since it favours the minority spin.", "This is the lowest state found from 14 collinear starts. The list's distances and energies, per Mn or Ni atom, are from rougher runs with fewer k-points, on the structure relaxed from parallel spins. With the two compared states relaxed and with the full k-points, the best other state lies 9.3 meV per Mn or Ni atom higher. The list leaves out further states, from +78 up."]}}